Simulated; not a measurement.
{"formula": "Fe2RhPt", "space_group": "P4/mmm", "property": "surface energy and work function", "of": {"face": "(0 0 1)", "terminations": ["2 Fe, with RhPt at 1.73 Å beneath it as cut", "RhPt, with 2 Fe at 1.74 Å beneath it as cut"]}, "method": {"name": "r²SCAN on a slab", "program": "dft", "known_error": "In our r²SCAN tests on four faces of Fe and Ni, work functions were 0.25 to 1.0 eV too low, and Fe's mean surface energy matched measurement; other magnets' are untested."}, "notes": ["The slab was started in the crystal's magnetic order, and no other was tried at the face.", "The surface stress is rough: in our test on one face of a metal, it went from 0.8 to 1.9 N/m with the mesh and the thickness.", "The moments are sizes, for each element's outermost atoms, however deep those lie. Each is within a sphere whose radius is about 0.4 of its atom's shortest bond, so a change in that bond at the face changes the value by that alone.", "The cut breaks 25.6 Fe–Pt (2.63 Å) and 25.6 Fe–Rh (2.63 Å) bonds per nm², for the two new faces together.", "The slab's two sides differ, so its energy and stress are their means, and any pair of numbers is in the order of the terminations.", "The slab is bare and stoichiometric. A learned potential (PET-OMat) chose its cut and starting positions, from which r²SCAN relaxed it, with its middle held. A reconstruction may have been missed, and no other thickness was tried.", "The values leave out spin–orbit coupling.", "The remaining notes are on the crystal's structure and ground state.", "r²SCAN puts the magnetic metals Cr, Fe and Co too low in energy beside many of their compounds, so one that has been made can seem unstable, most of all where that element is among its competing phases.", "r²SCAN can give a metal moments that are too large, or that the real one lacks, and can choose the wrong order."], "values": {"mean_surface_energy_J_per_m2": 2.63, "work_function_eV": [4.44, 4.9], "mean_tensile_surface_stress_averaged_over_directions_N_per_m": 2.4, "outer_atoms_move_out_from_slab_middle_A": [{"Fe": -0.05}, {"Rh": -0.09, "Pt": -0.06}], "moment_within_spheres_of_topmost_atoms_μB": [{"Fe": 3.38}, {"Fe": 3.39}], "their_moment_within_spheres_in_the_crystal_μB": [{"Fe": 3.35}, {"Fe": 3.35}]}, "structure": {"cell": {"a": 3.95, "c": 3.47}, "sites": [["Fe", "2e", 0, 0.5, 0.5], ["Rh", "1a", 0, 0, 0], ["Pt", "1c", 0.5, 0.5, 0]], "relaxed_in": "r²SCAN", "starting_structure": "a calculated one from the Alexandria database", "slab": {"atoms": 16, "thickness_A": 13.9, "surface_cell": {"a": 3.95, "b": 3.95, "gamma": 90.0}}}, "ground_state": {"method": "r²SCAN", "program": "dft", "energy_above_hull_meV_per_atom": 13, "magnetic_order": "antiferromagnetic"}, "run_times": {"this_property": ["The learned potential PET-OMat, first guess at the structure, which DFT may not use (8 atoms): 8 s on 4 vCPUs (Intel Xeon).", "The learned potential PET-OMat, screening and relaxations of candidate slabs, 3 runs (at most 96 atoms): from 29 s (1 face) to 2.6 min (13 faces) on 16 vCPUs (AMD EPYC), summing to 3.6 min.", "r²SCAN relaxation in a fixed cell, 3 runs (spin-polarised, cell with vacuum): from 46 s (24 atoms, 60 k-points, 4 steps) to 3.5 min (40 atoms, 35 k-points, 6 steps) on 16 vCPUs, summing to 5.7 min.", "r²SCAN single point, 6 runs (spin-polarised): from 15 s (8 atoms, 1,904 k-points) to 3.0 min (40 atoms, 70 k-points, cell with vacuum) on 16 vCPUs, summing to 5.7 min.", "Together these used 4.0 vCPU-hours.", "These runs were for 3 cuts of its faces together."]}}